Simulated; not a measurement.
{"material": "amorphous SiO₂/largely crystalline HfO₂ with an oxide layer of 75% Ga and 25% Te", "family": "dipole layers between amorphous silica and largely crystalline hafnia", "design": {"dopant": "Te", "codopant": "Ga", "share": 75}, "added_cations_1e14_per_cm2": {"Ga": 5.44, "Te": 1.81}, "method": "Learned potentials made this structure. NEP89 quenched the two films, and PET-MAD relaxed them, and then, with every mass set to 25 u, melted the middle of the stack at 5000 K, held it at 3200 K for 4.5 ps, cooled it to 1400 K in 9 ps and then to 100 K, and relaxed it. r²SCAN at 500 eV (PAW, Γ point, dipole correction) then relaxed it for up to 12 steps, towards 0.12 eV/Å. Atoms tagged 0 stayed where the potentials put them, and those tagged 2 moved as one body. The undoped stacks' and crystalline oxides' values were calculated beforehand in the DFT code, with the same PAW files. A threshold shift is the vacuum step of a blank, which is the same stack with a layer of HfO₂, less this stack's.", "check_against_measurements": "This method missed its check: for six elements, differences between mean shifts were 0.32 V off, where 0.25 was allowed and predicting no change gives 0.44. That supports a large change's direction, and not its size. The other quantities are unchecked. No measured shift was compared for Ga. No measured shift was compared for Te.", "limits": "There is no silicon channel, gate metal or fixed charge, and the layer was put at the interface by hand. The potentials have no explicit long-range electrostatics. PET-MAD's energies favour large dipoles more than r²SCAN's do, so it probably exaggerates differences between layers. The slab's free faces can set its gap. The melt's height is fixed by an assumed volume for each oxide, which the added thickness mostly repeats.", "note": "This is one small glass. Its step scatters from glass to glass by 0.6 to 1.2 V, depending on the layer, so only the mean of many is a prediction. A state's shares are as the DFT code divides it among the atoms, and another division would give other shares.", "zero_of_the_shifts": "The blank only adds HfO₂ to HfO₂, which should shift nothing, yet its vacuum step lies 0.26 ± 0.05 V from that of the stack with no layer, for an unknown cause. So the zero of these shifts is unsure by about that much, and those from the blank were mostly more negative than the measured ones. This layer's mean shift is negative from the blank and positive from the stack with no layer, so the calculation doesn't show which way it moves a threshold.", "threshold_shift_of_all_cells_V": {"mean": -0.071, "standard_error": 0.067, "cells": 128, "mean_from_the_stack_with_no_layer": 0.193}, "r2SCAN": {"vacuum_step_hafnia_less_silica_eV": -1.525, "slab_gap_eV": 4.142, "highest_filled_state_shares": {"O": 0.96, "Si": 0.0, "Hf": 0.04, "Ga": 0.0, "Te": 0.0}, "lowest_empty_state_shares": {"O": 0.43, "Si": 0.01, "Hf": 0.49, "Ga": 0.04, "Te": 0.03}, "threshold_shift_V": 0.791, "largest_force_left_eV_per_angstrom": 0.085, "dopants": {"Ga": {"effective_coordination_number": 4.21, "oxygen_bond_angstrom": 1.866, "share_of_its_oxygens_on_Si": 0.36, "share_of_its_oxygens_on_Hf": 0.64}, "Te": {"effective_coordination_number": 3.2, "oxygen_bond_angstrom": 1.915, "share_of_its_oxygens_on_Si": 0.57, "share_of_its_oxygens_on_Hf": 0.29}}, "Si_O_Si_bridges": 38, "oxygens_on_one_Si": 20, "O_O_bonds": 0}, "structure_from_the_learned_potentials": {"cell_angstrom": [10.5, 10.5, 29.0], "elements": "O O Si O O O O O O O Si O O O Si Si O O Si Si O O Si Si O O Si O Si Si O Si Si Si Si Si O Si Si O Si O Si O O O O O Si O O O O O O Si O O O O O O O Si O O Si O O O O O O Hf Hf Hf O O O Hf O O O O O Hf O O O Hf Hf Hf O O O Hf O O O O O Hf O O O O O O O Hf O O O O Hf O Hf O O Hf Hf O O O Hf O O O O O Hf O Hf Hf Hf Hf O Hf O O O Hf O Hf Ga O O Ga O O O Te O O Ga Ga Ga O Te O O O Ga O O", "tags": "101000101101001011110110100000111000111111111010111100001000001000010111221122212111221111121222212112122121221211111212211122222221111211122221111111111111111111111", "positions_angstrom": [[8.484, 8.884, 10.085], [10.096, 2.97, 6.155], [1.222, 9.521, 11.304], [10.276, 7.886, 8.278], [8.275, 9.634, 7.635], [0.673, 5.413, 7.397], [8.278, 4.844, 10.488], [6.567, 9.819, 5.49], [1.208, 6.209, 9.836], [1.079, 0.196, 12.419], [7.968, 6.648, 6.504], [8.13, 8.14, 12.657], [10.433, 0.871, 7.7], [6.603, 4.826, 8.496], [9.628, 2.272, 14.775], [10.237, 1.318, 6.145], [6.675, 7.494, 16.242], [6.625, 1.629, 12.025], [8.265, 1.582, 12.052], [1.494, 4.957, 10.858], [8.426, 7.992, 5.648], [5.227, 8.801, 11.908], [6.137, 9.068, 16.378], [3.906, 7.888, 8.054], [1.774, 5.274, 12.407], [9.047, 0.356, 5.52], [1.273, 0.52, 8.53], [5.052, 3.951, 6.674], [8.095, 9.594, 6.022], [8.754, 8.41, 8.587], [8.966, 2.239, 18.485], [4.002, 8.165, 11.083], [3.221, 2.579, 9.881], [2.573, 0.771, 5.991], [4.541, 2.48, 7.125], [5.128, 10.182, 6.155], [2.625, 8.818, 11.604], [1.261, 0.057, 14.03], [8.966, 9.017, 11.632], [2.842, 0.35, 14.249], [6.776, 5.283, 10.058], [3.929, 6.542, 11.264], [3.224, 3.963, 19.152], [2.768, 4.086, 10.259], [4.955, 8.995, 15.229], [2.347, 10.496, 7.426], [5.716, 4.459, 11.019], [4.578, 6.407, 7.905], [9.337, 3.689, 10.146], [0.218, 3.973, 10.897], [6.584, 6.83, 10.376], [8.776, 2.271, 10.691], [7.896, 7.128, 8.073], [5.435, 1.147, 6.837], [3.135, 2.264, 6.329], [9.962, 4.317, 7.117], [8.789, 0.069, 12.077], [4.354, 2.448, 8.732], [2.32, 7.533, 7.815], [6.473, 6.124, 6.147], [8.878, 5.3, 6.394], [1.109, 0.936, 5.31], [4.097, 8.516, 9.514], [0.96, 6.769, 8.29], [9.624, 3.639, 8.564], [4.681, 8.892, 7.04], [5.628, 5.337, 7.298], [1.908, 1.812, 9.313], [3.78, 10.468, 5.231], [0.005, 8.526, 11.644], [0.947, 9.172, 14.833], [1.046, 9.99, 9.759], [5.774, 5.696, 21.758], [7.028, 2.194, 23.34], [7.852, 3.459, 17.35], [3.029, 0.962, 18.417], [8.497, 5.698, 21.945], [5.774, 2.195, 21.758], [5.736, 0.445, 23.714], [4.702, 6.633, 15.719], [5.735, 7.451, 23.714], [3.399, 3.449, 17.627], [10.428, 3.636, 15.231], [0.766, 6.43, 15.172], [0.482, 3.947, 23.706], [9.613, 7.446, 22.233], [1.564, 7.731, 18.825], [9.836, 7.377, 20.095], [1.145, 1.855, 17.623], [1.092, 8.202, 16.56], [4.545, 3.074, 15.874], [7.031, 9.193, 23.34], [4.101, 1.152, 16.635], [3.249, 2.197, 21.954], [5.777, 9.191, 21.756], [9.611, 3.946, 22.232], [0.482, 0.446, 23.707], [2.406, 9.776, 17.154], [8.498, 9.195, 21.946], [4.593, 4.16, 20.002], [10.146, 9.544, 17.71], [4.361, 7.449, 22.244], [8.615, 1.946, 16.012], [8.178, 7.444, 23.763], [2.923, 3.946, 23.766], [4.472, 7.501, 20.047], [5.735, 3.949, 23.715], [10.131, 4.015, 20.089], [8.176, 3.946, 23.758], [1.773, 9.195, 23.34], [0.505, 4.667, 17.61], [0.481, 7.446, 23.707], [9.726, 0.405, 20.102], [5.326, 4.836, 15.502], [5.832, 5.85, 19.643], [6.996, 7.528, 19.216], [8.635, 0.369, 17.634], [0.524, 5.69, 21.75], [5.22, 9.133, 17.711], [1.775, 5.694, 23.338], [7.03, 5.696, 23.339], [2.327, 2.745, 19.694], [4.408, 0.31, 19.841], [4.853, 6.084, 17.903], [9.612, 0.447, 22.234], [3.246, 9.199, 21.954], [2.922, 0.447, 23.769], [3.247, 5.698, 21.952], [0.521, 2.194, 21.752], [8.178, 0.445, 23.761], [4.362, 0.447, 22.245], [7.362, 10.36, 18.994], [7.957, 6.734, 17.62], [0.356, 9.216, 19.648], [5.827, 9.365, 19.607], [4.363, 3.949, 22.243], [2.454, 5.406, 19.281], [0.294, 2.098, 19.576], [6.118, 2.801, 17.127], [0.523, 9.192, 21.752], [8.494, 2.195, 21.946], [1.775, 2.196, 23.338], [2.921, 7.446, 23.767], [0.424, 5.761, 19.473], [1.986, 5.44, 14.202], [8.305, 5.14, 16.276], [5.996, 6.249, 13.231], [3.564, 10.136, 15.758], [3.838, 1.932, 11.284], [1.654, 0.218, 19.636], [7.398, 10.018, 16.279], [4.608, 5.206, 12.461], [9.896, 6.988, 17.339], [4.896, 2.37, 13.976], [6.577, 7.548, 12.042], [10.126, 5.367, 16.083], [3.306, 7.048, 18.55], [3.543, 6.418, 14.11], [4.893, 1.067, 12.632], [2.578, 3.919, 15.249], [7.48, 5.04, 18.71], [2.93, 7.206, 16.671], [1.447, 3.35, 16.607], [0.288, 1.159, 14.709], [8.825, 2.368, 13.372]]}, "structure_after_r2SCAN": {"cell_angstrom": [10.5, 10.5, 29.0], "elements": "O O Si O O O O O O O Si O O O Si Si O O Si Si O O Si Si O O Si O Si Si O Si Si Si Si Si O Si Si O Si O Si O O O O O Si O O O O O O Si O O O O O O O Si O O Si O O O O O O Hf Hf Hf O O O Hf O O O O O Hf O O O Hf Hf Hf O O O Hf O O O O O Hf O O O O O O O Hf O O O O Hf O Hf O O Hf Hf O O O Hf O O O O O Hf O Hf Hf Hf Hf O Hf O O O Hf O Hf Ga O O Ga O O O Te O O Ga Ga Ga O Te O O O Ga O O", "tags": "101000101101001011110110100000111000111111111010111100001000001000010111221122212111221111121222212112122121221211111212211122222221111211122221111111111111111111111", "positions_angstrom": [[8.514, 8.88, 10.096], [10.096, 2.97, 6.155], [1.226, 9.577, 11.264], [10.276, 7.886, 8.278], [8.275, 9.634, 7.635], [0.673, 5.413, 7.397], [8.228, 4.732, 10.53], [6.567, 9.819, 5.49], [1.136, 6.197, 9.82], [1.037, 0.368, 12.229], [7.968, 6.648, 6.504], [8.159, 8.102, 12.655], [10.433, 0.871, 7.7], [6.603, 4.826, 8.496], [9.494, 2.495, 14.506], [10.237, 1.318, 6.145], [6.606, 7.74, 15.987], [6.54, 1.522, 11.795], [8.172, 1.539, 11.898], [1.43, 4.924, 10.791], [8.426, 7.992, 5.648], [5.266, 8.86, 11.827], [6.039, 9.305, 16.09], [3.906, 7.888, 8.054], [1.732, 5.32, 12.3], [9.047, 0.356, 5.52], [1.273, 0.52, 8.53], [5.052, 3.951, 6.674], [8.095, 9.594, 6.022], [8.754, 8.41, 8.587], [8.784, 2.501, 18.234], [4.0, 8.246, 11.055], [3.191, 2.59, 9.844], [2.573, 0.771, 5.991], [4.541, 2.48, 7.125], [5.128, 10.182, 6.155], [2.656, 8.943, 11.613], [1.173, 0.301, 13.843], [8.986, 9.012, 11.647], [2.738, 0.622, 14.111], [6.766, 5.259, 10.067], [3.917, 6.62, 11.181], [3.055, 4.214, 18.856], [2.729, 4.101, 10.192], [4.871, 9.24, 14.934], [2.347, 10.496, 7.426], [5.659, 4.504, 11.034], [4.578, 6.407, 7.905], [9.306, 3.616, 10.126], [0.183, 3.901, 10.892], [6.639, 6.814, 10.375], [8.751, 2.151, 10.531], [7.896, 7.128, 8.073], [5.435, 1.147, 6.837], [3.135, 2.264, 6.329], [9.962, 4.317, 7.117], [8.742, 0.056, 12.102], [4.354, 2.448, 8.732], [2.32, 7.533, 7.815], [6.473, 6.124, 6.147], [8.878, 5.3, 6.394], [1.109, 0.936, 5.31], [4.075, 8.579, 9.485], [0.96, 6.769, 8.29], [9.624, 3.639, 8.564], [4.681, 8.892, 7.04], [5.628, 5.337, 7.298], [1.879, 1.818, 9.299], [3.78, 10.468, 5.231], [0.041, 8.576, 11.686], [0.843, 9.408, 14.616], [1.047, 9.942, 9.702], [5.6, 5.967, 21.45], [6.854, 2.465, 23.031], [7.695, 3.712, 17.095], [2.875, 1.228, 18.174], [8.323, 5.969, 21.636], [5.6, 2.466, 21.449], [5.562, 0.716, 23.406], [4.653, 6.819, 15.462], [5.561, 7.722, 23.405], [3.277, 3.577, 17.387], [10.289, 3.884, 14.877], [0.65, 6.645, 14.973], [0.308, 4.218, 23.397], [9.439, 7.718, 21.924], [1.439, 7.994, 18.561], [9.677, 7.656, 19.799], [0.961, 2.043, 17.347], [0.968, 8.414, 16.317], [4.437, 3.206, 15.647], [6.857, 9.464, 23.031], [4.014, 1.315, 16.436], [3.075, 2.468, 21.645], [5.603, 9.463, 21.447], [9.437, 4.218, 21.923], [0.308, 0.717, 23.398], [2.263, 9.996, 16.939], [8.324, 9.467, 21.637], [4.413, 4.423, 19.716], [9.969, 9.73, 17.414], [4.187, 7.72, 21.935], [8.51, 2.217, 15.77], [8.004, 7.716, 23.454], [2.749, 4.218, 23.457], [4.312, 7.755, 19.743], [5.561, 4.22, 23.406], [9.956, 4.309, 19.784], [8.002, 4.218, 23.449], [1.6, 9.466, 23.031], [0.344, 4.806, 17.306], [0.307, 7.718, 23.398], [9.566, 0.662, 19.77], [5.191, 4.987, 15.33], [5.683, 6.092, 19.355], [6.846, 7.773, 18.955], [8.508, 0.624, 17.375], [0.351, 5.962, 21.441], [5.099, 9.343, 17.412], [1.601, 5.965, 23.03], [6.856, 5.968, 23.03], [2.123, 3.041, 19.429], [4.263, 0.56, 19.56], [4.725, 6.317, 17.613], [9.438, 0.718, 21.925], [3.072, 9.47, 21.645], [2.748, 0.718, 23.46], [3.073, 5.969, 21.644], [0.347, 2.466, 21.443], [8.004, 0.716, 23.452], [4.189, 0.718, 21.936], [7.212, 10.592, 18.702], [7.855, 6.986, 17.394], [0.222, 9.488, 19.356], [5.678, 9.613, 19.31], [4.189, 4.22, 21.934], [2.293, 5.66, 18.913], [0.118, 2.392, 19.287], [6.001, 2.962, 16.91], [0.35, 9.463, 21.443], [8.321, 2.467, 21.637], [1.602, 2.467, 23.029], [2.747, 7.718, 23.458], [0.258, 6.041, 19.116], [1.876, 5.614, 14.056], [8.159, 5.398, 16.019], [5.877, 6.386, 13.226], [3.462, 10.297, 15.573], [3.776, 1.943, 11.243], [1.512, 0.49, 19.396], [7.277, 10.289, 15.994], [4.528, 5.306, 12.413], [9.829, 7.111, 17.211], [4.942, 2.473, 13.799], [6.588, 7.589, 12.004], [9.971, 5.556, 15.801], [3.18, 7.313, 18.243], [3.422, 6.589, 13.922], [4.846, 1.091, 12.551], [2.471, 4.057, 15.019], [7.323, 5.294, 18.44], [2.842, 7.481, 16.379], [1.277, 3.507, 16.308], [0.176, 1.405, 14.472], [8.642, 2.487, 13.14]]}, "run_times": ["melt and quench of 2 cells with the learned potential PET-MAD, 64 runs (165 atoms): 2,039 to 6,008 s each on 4 vCPUs (AMD EPYC, Intel Xeon).", "r²SCAN relaxation, 128 runs (165 atoms): 120 to 684 s each on 16 vCPUs (AMD EPYC, Intel Xeon).", "HSE06 single point, 4 runs (165 atoms): 611 to 783 s each on 16 vCPUs (AMD EPYC)."]}